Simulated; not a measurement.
{"formula": "BaCa3Si10O6N12", "space_group": "P1", "property": "second-order optical susceptibility", "method": {"name": "r²SCAN perturbation theory to third order, for the electrons at low frequency with the ions held", "program": "The DFT code for the response for the crystal's structure, with our own scripts for the figures over directions", "known_error": "In our tests on 17 crystals with gaps over 1.5 eV in r²SCAN, a main entry was typically 15% from the one measured with infrared light and at worst 3 times it, in NaNO₂, and small entries were far rougher."}, "notes": ["The response has local fields but no excitons, and keeps r²SCAN's own gap, which is about 3.7 eV on its k-mesh, though a mesh can miss the band edges.", "d is half of χ⁽²⁾, in Voigt's notation with x along a and y in the plane of a and b. Symmetry, and Kleinman's at low frequency, gives the entries that aren't listed, and all change sign in the inverted crystal.", "A powder's d is Kurtz and Perry's root mean square over orientations, which ignores phase matching. The largest d is a size, without its sign.", "Miller's ratio is the powder's d over the cube of the mean linear susceptibility.", "The remaining notes are on the crystal's structure and ground state.", "The gap in r²SCAN is typically 20 to 30% too narrow, by our tests."], "values": {"powder_d_pm_per_V": 1.19, "largest_d_with_pump_and_harmonic_polarised_alike_pm_per_V": 2.31, "light_polarised_for_that_d": "at θ = 41° from z and φ = 143° from x", "d_pm_per_V": {"d13": -1.17, "d11": 1.14, "d33": 0.74, "d14": -0.61, "d32": 0.48, "d31": 0.47, "d12": -0.44, "d23": -0.11, "d16": 0.11, "d22": -0.03}, "refractive_indices_for_light_polarised": {"at θ = 19° from z and φ = −28° from x": 1.895, "at θ = 74° from z and φ = 119° from x": 1.913, "at θ = 80° from z and φ = −149° from x": 1.941}, "miller_ratio_pm_per_V": 0.062}, "structure": {"cell": {"a": 4.841, "b": 7.093, "c": 12.474, "alpha": 73.11, "beta": 84.8, "gamma": 70.55}, "sites": [["Ba", "1a", 0.0068, 0.0006, 0.0006], ["Ca", "1a", 0.242, 0.5839, 0.5282], ["Ca", "1a", 0.5961, 0.9045, 0.5269], ["Ca", "1a", 0.9112, 0.2688, 0.4844], ["Si", "1a", 0.092, 0.6381, 0.2512], ["Si", "1a", 0.0998, 0.9005, 0.7291], ["Si", "1a", 0.2813, 0.316, 0.1203], ["Si", "1a", 0.2917, 0.4474, 0.8629], ["Si", "1a", 0.4733, 0.8647, 0.2696], ["Si", "1a", 0.4804, 0.151, 0.7097], ["Si", "1a", 0.6568, 0.5675, 0.1193], ["Si", "1a", 0.6676, 0.6975, 0.8622], ["Si", "1a", 0.8533, 0.1107, 0.2515], ["Si", "1a", 0.8602, 0.3809, 0.7306], ["O", "1a", 0.091, 0.8928, 0.5996], ["O", "1a", 0.0913, 0.5083, 0.3804], ["O", "1a", 0.4345, 0.7938, 0.4035], ["O", "1a", 0.4343, 0.2217, 0.5737], ["O", "1a", 0.775, 0.1112, 0.3797], ["O", "1a", 0.7777, 0.5247, 0.6017], ["N", "1a", 0.0171, 0.532, 0.1528], ["N", "1a", 0.0267, 0.6979, 0.8271], ["N", "1a", 0.2104, 0.1022, 0.2149], ["N", "1a", 0.2241, 0.3403, 0.7592], ["N", "1a", 0.2614, 0.2997, 0.9897], ["N", "1a", 0.419, 0.6869, 0.2119], ["N", "1a", 0.4397, 0.9093, 0.7579], ["N", "1a", 0.5575, 0.7187, 0.9885], ["N", "1a", 0.6349, 0.481, 0.8286], ["N", "1a", 0.6251, 0.3173, 0.1519], ["N", "1a", 0.8176, 0.8844, 0.2308], ["N", "1a", 0.8315, 0.1348, 0.7405]], "relaxed_in": "r²SCAN", "starting_structure": "a calculated one from the Materials Project"}, "ground_state": {"method": "r²SCAN", "program": "dft", "energy_above_hull_meV_per_atom": 4, "magnetic_order": "none"}, "notes_on_the_results": {"notes": ["The structure was relaxed with older ones."]}, "run_times": {"this_property": ["r²SCAN DFPT Raman tensors and χ⁽²⁾ with their ground state (32 atoms, 24 k-points, further k-points of its own for the field's response): 6.7 min on 16 vCPUs (Intel Xeon)."]}}